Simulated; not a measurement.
{"series": "HfO2 with 2n Gd on cation sites and n anion vacancies, in a cell of 32 formula units, as a (001) film at -2% strain", "what_changes": "the number n", "about": "These values are gathered from the members' own records, and the series may have further members that aren't given here. A pair of members is compared in the methods that have both. The methods disagree on it if two put it in opposite orders, each by more than any stated margin, and it's otherwise too close to tell if one is within that margin. Signs are counted likewise. A percentage is null where the mean size is within the margin. Agreement between methods doesn't show that they're right.", "quantities": [{"quantity": "the monoclinic (P2₁/c) phase's energy over that of the polar phase in the film's named orientation, in meV per formula unit", "methods_and_checks": ["DFT, from structures that the learned potential PET-MAD proposed. Each semilocal functional has its own relaxations, and any other method is a single point on those of r²SCAN+rVV10. A film is a bulk cell, strained from its own composition's stress-free polar phase. This phase takes its lowest orientation on that plane in r²SCAN+rVV10, while the polar one that it's set against isn't turned. The other methods mostly keep that orientation, which needn't be their lowest. The nearest checks against measurements follow, for r²SCAN+rVV10. The tetragonal phase's energy over the monoclinic's at 0 K, against the heats of that change in hot HfO2 and ZrO2: 28% too high on 2 values (mark 30%); the change is 98% off. This missed our marks. Whether the dopants with which one lab found a high remanent polarisation (Y, La, Sr, Ba, Nd, Sm and Er) favour polar over monoclinic HfO2, at 6.25%, more than those with a low one (Al, Ga, In, Mg, Co and Ni): 42 of 42 pairs go the right way. This met our marks. The order within either group wasn't tested. Which way HfO2's phases move with more Y, Sr, Ba, Mg or Ce, against experiment: 5 of 6 go the right way. This met our marks. The wrong one is Mg's."], "members": [{"member": "n = 0 (Hf32O64)", "r²SCAN+rVV10": -36.4, "r²SCAN": -52.6, "PBEsol": -51.6, "LDA": -40.5, "HSE06": -56.7, "RPA@r²SCAN": -33.0}, {"member": "n = 1 (Hf30Gd2O63)", "r²SCAN+rVV10": -12.0, "r²SCAN": -29.8, "PBEsol": -29.4, "LDA": -16.3, "HSE06": -35.4}, {"member": "n = 2 (Hf28Gd4O62)", "r²SCAN": -17.0, "PBEsol": -14.4, "LDA": -1.1, "HSE06": -20.6}]}, {"quantity": "the tetragonal (P4₂/nmc) phase's energy over that of the polar phase in the film's named orientation, in meV per formula unit", "methods_and_checks": ["DFT, from structures that the learned potential PET-MAD proposed. Each semilocal functional has its own relaxations, and any other method is a single point on those of r²SCAN+rVV10. A film is a bulk cell, strained from its own composition's stress-free polar phase. This phase takes its lowest orientation on that plane in r²SCAN+rVV10, while the polar one that it's set against isn't turned. The other methods mostly keep that orientation, which needn't be their lowest. The nearest checks against measurements follow, for r²SCAN+rVV10. The tetragonal phase's energy over the monoclinic's at 0 K, against the heats of that change in hot HfO2 and ZrO2: 28% too high on 2 values (mark 30%); the change is 98% off. This missed our marks. Whether the dopants with which one lab found a high remanent polarisation (Y, La, Sr, Ba, Nd, Sm and Er) favour polar over monoclinic HfO2, at 6.25%, more than those with a low one (Al, Ga, In, Mg, Co and Ni): 42 of 42 pairs go the right way. This met our marks. The order within either group wasn't tested. Which way HfO2's phases move with more Y, Sr, Ba, Mg or Ce, against experiment: 5 of 6 go the right way. This met our marks. The wrong one is Mg's."], "members": [{"member": "n = 0 (Hf32O64)", "r²SCAN+rVV10": 74.9, "r²SCAN": 77.1, "PBEsol": 68.4, "LDA": 60.4, "HSE06": 61.9, "RPA@r²SCAN": 68.8}, {"member": "n = 1 (Hf30Gd2O63)", "r²SCAN+rVV10": 34.5, "r²SCAN": 39.5, "PBEsol": 29.3, "LDA": 15.9, "HSE06": 27.2}, {"member": "n = 2 (Hf28Gd4O62)", "note": "Its own record lists a doubt. The cell that is listed as tetragonal is so only on average. It has distorted with the cell's own period, and only 57% of the Hf and Zr that could have eight bonds keep them. An undistorted tetragonal phase would lie higher.", "r²SCAN": -12.3, "PBEsol": -17.5, "LDA": -31.1, "HSE06": -21.1}]}, {"quantity": "the best-oriented polar phase's energy over that of the polar phase in the film's named orientation, in meV per formula unit", "methods_and_checks": ["DFT, from structures that the learned potential PET-MAD proposed. Each semilocal functional has its own relaxations, and any other method is a single point on those of r²SCAN+rVV10. A film is a bulk cell, strained from its own composition's stress-free polar phase. This phase takes its lowest orientation on that plane in r²SCAN+rVV10, while the polar one that it's set against isn't turned. The other methods mostly keep that orientation, which needn't be their lowest. The nearest checks against measurements follow, for r²SCAN+rVV10. The tetragonal phase's energy over the monoclinic's at 0 K, against the heats of that change in hot HfO2 and ZrO2: 28% too high on 2 values (mark 30%); the change is 98% off. This missed our marks. Whether the dopants with which one lab found a high remanent polarisation (Y, La, Sr, Ba, Nd, Sm and Er) favour polar over monoclinic HfO2, at 6.25%, more than those with a low one (Al, Ga, In, Mg, Co and Ni): 42 of 42 pairs go the right way. This met our marks. The order within either group wasn't tested. Which way HfO2's phases move with more Y, Sr, Ba, Mg or Ce, against experiment: 5 of 6 go the right way. This met our marks. The wrong one is Mg's."], "members": [{"member": "n = 0 (Hf32O64)", "r²SCAN+rVV10": -24.0, "r²SCAN": -22.9, "PBEsol": -22.9, "LDA": -24.3, "HSE06": -34.7, "RPA@r²SCAN": -24.8}, {"member": "n = 1 (Hf30Gd2O63)", "r²SCAN+rVV10": -24.3, "r²SCAN": -23.3, "PBEsol": -23.3, "LDA": -24.7, "HSE06": -33.9}, {"member": "n = 2 (Hf28Gd4O62)", "r²SCAN+rVV10": -24.8, "r²SCAN": -24.0, "PBEsol": -23.4, "LDA": -24.4, "HSE06": -31.9}], "agreement": {"margin": 2.0, "all methods": {"on_each_member's_sign": {"agree": 3, "disagree": 0}, "on_each_pair's_order": {"agree": 0, "disagree": 0, "too_close_to_tell": 3}}, "r²SCAN against r²SCAN+rVV10": {"on_each_member's_sign": {"agree": 3, "disagree": 0}, "on_each_pair's_order": {"agree": 0, "disagree": 0, "too_close_to_tell": 3}, "mean_difference": 0.967, "mean_absolute_difference_as_percent_of_the_mean_size": 4.0, "mean_absolute_difference_in_changes_between_members_as_percent_of_their_mean_size": null}, "PBEsol against r²SCAN+rVV10": {"on_each_member's_sign": {"agree": 3, "disagree": 0}, "on_each_pair's_order": {"agree": 0, "disagree": 0, "too_close_to_tell": 3}, "mean_difference": 1.17, "mean_absolute_difference_as_percent_of_the_mean_size": 4.8, "mean_absolute_difference_in_changes_between_members_as_percent_of_their_mean_size": null}, "LDA against r²SCAN+rVV10": {"on_each_member's_sign": {"agree": 3, "disagree": 0}, "on_each_pair's_order": {"agree": 0, "disagree": 0, "too_close_to_tell": 3}, "mean_difference": -0.1, "mean_absolute_difference_as_percent_of_the_mean_size": 1.5, "mean_absolute_difference_in_changes_between_members_as_percent_of_their_mean_size": null}, "HSE06 against r²SCAN+rVV10": {"on_each_member's_sign": {"agree": 3, "disagree": 0}, "on_each_pair's_order": {"agree": 0, "disagree": 0, "too_close_to_tell": 3}, "mean_difference": -9.13, "mean_absolute_difference_as_percent_of_the_mean_size": 37.5, "mean_absolute_difference_in_changes_between_members_as_percent_of_their_mean_size": null}}}, {"quantity": "the polar phase's gap, in eV", "methods_and_checks": ["DFT, from structures that the learned potential PET-MAD proposed. Each semilocal functional has its own relaxations, and any other method is a single point on those of r²SCAN+rVV10. A film is a bulk cell, strained from its own composition's stress-free polar phase. The gap counts a defect's level. The nearest checks against measurements follow. The HSE06 gap, against a film of Hf0.5Zr0.5O2: 6% too high on 1 value (mark 10%). This met our marks."], "members": [{"member": "n = 0 (Hf32O64)", "r²SCAN+rVV10": 4.96, "r²SCAN": 4.97, "PBEsol": 4.35, "LDA": 4.32, "HSE06": 6.13, "G₀W₀@r²SCAN": 6.52}, {"member": "n = 1 (Hf30Gd2O63)", "r²SCAN+rVV10": 3.79, "r²SCAN": 3.87, "PBEsol": 3.37, "LDA": 3.33, "HSE06": 4.89}, {"member": "n = 2 (Hf28Gd4O62)", "r²SCAN+rVV10": 4.3, "r²SCAN": 4.37, "PBEsol": 3.87, "LDA": 3.84, "HSE06": 5.47}], "agreement": {"margin": 0.03, "all methods": {"on_each_member's_sign": {"agree": 3, "disagree": 0}, "on_each_pair's_order": {"agree": 3, "disagree": 0}}, "r²SCAN against r²SCAN+rVV10": {"on_each_member's_sign": {"agree": 3, "disagree": 0}, "on_each_pair's_order": {"agree": 3, "disagree": 0}, "mean_difference": 0.0533, "mean_absolute_difference_as_percent_of_the_mean_size": 1.2, "mean_absolute_difference_in_changes_between_members_as_percent_of_their_mean_size": 6.0}, "PBEsol against r²SCAN+rVV10": {"on_each_member's_sign": {"agree": 3, "disagree": 0}, "on_each_pair's_order": {"agree": 3, "disagree": 0}, "mean_difference": -0.487, "mean_absolute_difference_as_percent_of_the_mean_size": 11.2, "mean_absolute_difference_in_changes_between_members_as_percent_of_their_mean_size": 16.2}, "LDA against r²SCAN+rVV10": {"on_each_member's_sign": {"agree": 3, "disagree": 0}, "on_each_pair's_order": {"agree": 3, "disagree": 0}, "mean_difference": -0.52, "mean_absolute_difference_as_percent_of_the_mean_size": 12.0, "mean_absolute_difference_in_changes_between_members_as_percent_of_their_mean_size": 15.4}, "HSE06 against r²SCAN+rVV10": {"on_each_member's_sign": {"agree": 3, "disagree": 0}, "on_each_pair's_order": {"agree": 3, "disagree": 0}, "mean_difference": 1.15, "mean_absolute_difference_as_percent_of_the_mean_size": 26.4, "mean_absolute_difference_in_changes_between_members_as_percent_of_their_mean_size": 6.0}}}, {"quantity": "the barrier to uniform reversal by the tetragonal structure, in meV per formula unit", "methods_and_checks": ["DFT, from structures that the learned potential PET-MAD proposed. Each semilocal functional has its own relaxations, and any other method is a single point on those of r²SCAN+rVV10. A film is a bulk cell, strained from its own composition's stress-free polar phase. A barrier is its top over the starting state, so it leaves out the larger climb from any lower structure on the way. Barriers have no measured values. The nearest checks against measurements follow, for r²SCAN+rVV10. The steepest slope of a uniform reversal's energy against its polarisation, on the route where it's least, against the coercive fields along c of (111) HfO2 films with Ce, Y or Zr: 7.7 times as large on 5 values (mark 50%). This missed our marks. Films switch by nuclei and moving walls."], "members": [{"member": "n = 0 (Hf32O64)", "r²SCAN+rVV10": 90.6, "r²SCAN": 90.0, "PBEsol": 83.0, "LDA": 80.6, "HSE06": 81.9, "RPA@r²SCAN": 85.4}, {"member": "n = 1 (Hf30Gd2O63)", "r²SCAN+rVV10": 65.1, "r²SCAN": 64.9, "PBEsol": 58.1, "LDA": 53.9, "HSE06": 57.8}, {"member": "n = 2 (Hf28Gd4O62)", "note": "Its own record lists a doubt. In LDA, the reversed state of the route by the tetragonal structure relaxed to a structure nearer to the tetragonal phase.", "r²SCAN+rVV10": 46.6, "r²SCAN": 50.0, "PBEsol": 41.6, "HSE06": 42.8}], "agreement": {"margin": 2.0, "all methods": {"on_each_member's_sign": {"agree": 3, "disagree": 0}, "on_each_pair's_order": {"agree": 3, "disagree": 0}}, "r²SCAN against r²SCAN+rVV10": {"on_each_member's_sign": {"agree": 3, "disagree": 0}, "on_each_pair's_order": {"agree": 3, "disagree": 0}, "mean_difference": 0.867, "mean_absolute_difference_as_percent_of_the_mean_size": 2.1, "mean_absolute_difference_in_changes_between_members_as_percent_of_their_mean_size": 9.1}, "PBEsol against r²SCAN+rVV10": {"on_each_member's_sign": {"agree": 3, "disagree": 0}, "on_each_pair's_order": {"agree": 3, "disagree": 0}, "mean_difference": -6.53, "mean_absolute_difference_as_percent_of_the_mean_size": 9.7, "mean_absolute_difference_in_changes_between_members_as_percent_of_their_mean_size": 5.9}, "HSE06 against r²SCAN+rVV10": {"on_each_member's_sign": {"agree": 3, "disagree": 0}, "on_each_pair's_order": {"agree": 3, "disagree": 0}, "mean_difference": -6.6, "mean_absolute_difference_as_percent_of_the_mean_size": 9.8, "mean_absolute_difference_in_changes_between_members_as_percent_of_their_mean_size": 11.1}, "LDA against r²SCAN+rVV10": {"on_each_member's_sign": {"agree": 2, "disagree": 0}, "on_each_pair's_order": {"agree": 1, "disagree": 0}, "mean_difference": -10.6, "mean_absolute_difference_as_percent_of_the_mean_size": 13.6, "mean_absolute_difference_in_changes_between_members_as_percent_of_their_mean_size": 4.7}}}, {"quantity": "the barrier to uniform reversal across the cation planes, in meV per formula unit", "methods_and_checks": ["DFT, from structures that the learned potential PET-MAD proposed. Each semilocal functional has its own relaxations, and any other method is a single point on those of r²SCAN+rVV10. A film is a bulk cell, strained from its own composition's stress-free polar phase. A barrier is its top over the starting state, so it leaves out the larger climb from any lower structure on the way. Barriers have no measured values. The nearest checks against measurements follow, for r²SCAN+rVV10. The steepest slope of a uniform reversal's energy against its polarisation, on the route where it's least, against the coercive fields along c of (111) HfO2 films with Ce, Y or Zr: 7.7 times as large on 5 values (mark 50%). This missed our marks. Films switch by nuclei and moving walls."], "members": [{"member": "n = 0 (Hf32O64)", "note": "Its own record lists a doubt. In LDA the band across the cation planes settled on another way than in r²SCAN+rVV10, so its top (142.1 meV per formula unit) isn't counted as this route's barrier.", "r²SCAN+rVV10": 164.6, "r²SCAN": 173.9, "PBEsol": 168.0, "HSE06": 188.9, "RPA@r²SCAN": 181.8}, {"member": "n = 1 (Hf30Gd2O63)", "r²SCAN+rVV10": 141.2, "r²SCAN": 152.8, "PBEsol": 139.3, "LDA": 136.7, "HSE06": 160.1}, {"member": "n = 2 (Hf28Gd4O62)", "r²SCAN+rVV10": 187.4, "r²SCAN": 192.7, "PBEsol": 180.5, "LDA": 185.5, "HSE06": 204.5}], "agreement": {"margin": 2.0, "all methods": {"on_each_member's_sign": {"agree": 3, "disagree": 0}, "on_each_pair's_order": {"agree": 3, "disagree": 0}}, "r²SCAN against r²SCAN+rVV10": {"on_each_member's_sign": {"agree": 3, "disagree": 0}, "on_each_pair's_order": {"agree": 3, "disagree": 0}, "mean_difference": 8.73, "mean_absolute_difference_as_percent_of_the_mean_size": 5.3, "mean_absolute_difference_in_changes_between_members_as_percent_of_their_mean_size": 13.6}, "PBEsol against r²SCAN+rVV10": {"on_each_member's_sign": {"agree": 3, "disagree": 0}, "on_each_pair's_order": {"agree": 3, "disagree": 0}, "mean_difference": -1.8, "mean_absolute_difference_as_percent_of_the_mean_size": 2.5, "mean_absolute_difference_in_changes_between_members_as_percent_of_their_mean_size": 22.3}, "HSE06 against r²SCAN+rVV10": {"on_each_member's_sign": {"agree": 3, "disagree": 0}, "on_each_pair's_order": {"agree": 3, "disagree": 0}, "mean_difference": 20.1, "mean_absolute_difference_as_percent_of_the_mean_size": 12.2, "mean_absolute_difference_in_changes_between_members_as_percent_of_their_mean_size": 15.6}, "LDA against r²SCAN+rVV10": {"on_each_member's_sign": {"agree": 2, "disagree": 0}, "on_each_pair's_order": {"agree": 1, "disagree": 0}, "mean_difference": -3.2, "mean_absolute_difference_as_percent_of_the_mean_size": 1.9, "mean_absolute_difference_in_changes_between_members_as_percent_of_their_mean_size": 5.6}}}, {"quantity": "the barrier on the lowest free path found, in meV per formula unit", "methods_and_checks": ["DFT, from structures that the learned potential PET-MAD proposed. Each semilocal functional has its own relaxations, and any other method is a single point on those of r²SCAN+rVV10. A film is a bulk cell, strained from its own composition's stress-free polar phase. A barrier is its top over the starting state, so it leaves out the larger climb from any lower structure on the way. On a free path the rows of atoms needn't reverse in step, so its barrier depends on the cell's size. The main method is r²SCAN+rVV10. The other methods have only the saddle that is highest in the main one. Barriers have no measured values. The nearest checks against measurements follow, for r²SCAN+rVV10. The steepest slope of a uniform reversal's energy against its polarisation, on the route where it's least, against the coercive fields along c of (111) HfO2 films with Ce, Y or Zr: 7.7 times as large on 5 values (mark 50%). This missed our marks. Films switch by nuclei and moving walls."], "members": [{"member": "n = 0 (Hf32O64)", "r²SCAN+rVV10": 33.2, "r²SCAN": 34.0, "PBEsol": 32.2, "LDA": 34.0, "HSE06": 36.1}, {"member": "n = 1 (Hf30Gd2O63)", "note": "Its own record lists a doubt. In PET-MAD the free path passes through a structure 37 meV per formula unit below both polar states. The barrier that is given counts from the start, and the climb out of that structure is larger.", "r²SCAN+rVV10": 30.0, "r²SCAN": 29.2, "PBEsol": 27.9, "LDA": 31.1, "HSE06": 30.9}, {"member": "n = 2 (Hf28Gd4O62)", "note": "Its own record lists a doubt. r²SCAN+rVV10 found no saddle near the free path's top, which was only relaxed across PET-MAD's path, and wasn't relaxed in other functionals.", "r²SCAN+rVV10": 42.7, "HSE06": 40.1}], "agreement": {"margin": 2.0, "all methods": {"on_each_member's_sign": {"agree": 3, "disagree": 0}, "on_each_pair's_order": {"agree": 3, "disagree": 0}}, "HSE06 against r²SCAN+rVV10": {"on_each_member's_sign": {"agree": 3, "disagree": 0}, "on_each_pair's_order": {"agree": 3, "disagree": 0}, "mean_difference": 0.4, "mean_absolute_difference_as_percent_of_the_mean_size": 6.0, "mean_absolute_difference_in_changes_between_members_as_percent_of_their_mean_size": 43.3}, "r²SCAN against r²SCAN+rVV10": {"on_each_member's_sign": {"agree": 2, "disagree": 0}, "on_each_pair's_order": {"agree": 1, "disagree": 0}, "mean_difference": 0.0, "mean_absolute_difference_as_percent_of_the_mean_size": 2.5, "mean_absolute_difference_in_changes_between_members_as_percent_of_their_mean_size": 50.0}, "PBEsol against r²SCAN+rVV10": {"on_each_member's_sign": {"agree": 2, "disagree": 0}, "on_each_pair's_order": {"agree": 1, "disagree": 0}, "mean_difference": -1.55, "mean_absolute_difference_as_percent_of_the_mean_size": 4.9, "mean_absolute_difference_in_changes_between_members_as_percent_of_their_mean_size": 34.4}, "LDA against r²SCAN+rVV10": {"on_each_member's_sign": {"agree": 2, "disagree": 0}, "on_each_pair's_order": {"agree": 1, "disagree": 0}, "mean_difference": 0.95, "mean_absolute_difference_as_percent_of_the_mean_size": 3.0, "mean_absolute_difference_in_changes_between_members_as_percent_of_their_mean_size": 9.4}}}, {"quantity": "the polarisation that reverses by the tetragonal structure, in μC/cm²", "methods_and_checks": ["DFT, from structures that the learned potential PET-MAD proposed. Each semilocal functional has its own relaxations, and any other method is a single point on those of r²SCAN+rVV10. A film is a bulk cell, strained from its own composition's stress-free polar phase. The nearest checks against measurements follow, for r²SCAN+rVV10. The polarisation by the tetragonal route, against spontaneous ones inferred from Y-doped HfO2 films: 12% off on 3 values (mark 20%). This met our marks. That polarisation, against √3 times the remanent one of (111) HfO2 films with Ce, Y or Zr: 2.1 times as large on 5 values (mark 20%); the changes are 46% off; 2 of 2 go the right way. This missed our marks. A remanent value counts only the part of a film that is polar and switches."], "members": [{"member": "n = 0 (Hf32O64)", "r²SCAN+rVV10": 60.4, "r²SCAN": 58.7, "PBEsol": 60.4, "LDA": 62.2}, {"member": "n = 1 (Hf30Gd2O63)", "r²SCAN+rVV10": 54.4, "r²SCAN": 53.0, "PBEsol": 54.6, "LDA": 56.0}, {"member": "n = 2 (Hf28Gd4O62)", "note": "Its own record lists a doubt. In LDA, the reversed state of the route by the tetragonal structure relaxed to a structure nearer to the tetragonal phase.", "r²SCAN+rVV10": 40.7, "r²SCAN": 40.3, "PBEsol": 40.8}], "agreement": {"margin": 0.3, "all methods": {"on_each_member's_sign": {"agree": 3, "disagree": 0}, "on_each_pair's_order": {"agree": 3, "disagree": 0}}, "r²SCAN against r²SCAN+rVV10": {"on_each_member's_sign": {"agree": 3, "disagree": 0}, "on_each_pair's_order": {"agree": 3, "disagree": 0}, "mean_difference": -1.17, "mean_absolute_difference_as_percent_of_the_mean_size": 2.3, "mean_absolute_difference_in_changes_between_members_as_percent_of_their_mean_size": 6.6}, "PBEsol against r²SCAN+rVV10": {"on_each_member's_sign": {"agree": 3, "disagree": 0}, "on_each_pair's_order": {"agree": 3, "disagree": 0}, "mean_difference": 0.1, "mean_absolute_difference_as_percent_of_the_mean_size": 0.2, "mean_absolute_difference_in_changes_between_members_as_percent_of_their_mean_size": 1.0}, "LDA against r²SCAN+rVV10": {"on_each_member's_sign": {"agree": 2, "disagree": 0}, "on_each_pair's_order": {"agree": 1, "disagree": 0}, "mean_difference": 1.7, "mean_absolute_difference_as_percent_of_the_mean_size": 3.0, "mean_absolute_difference_in_changes_between_members_as_percent_of_their_mean_size": 3.3}}}, {"quantity": "the polarisation that reverses across the cation planes, in μC/cm²", "methods_and_checks": ["DFT, from structures that the learned potential PET-MAD proposed. Each semilocal functional has its own relaxations, and any other method is a single point on those of r²SCAN+rVV10. A film is a bulk cell, strained from its own composition's stress-free polar phase. The nearest checks against measurements follow, for r²SCAN+rVV10. The polarisation by the tetragonal route, against spontaneous ones inferred from Y-doped HfO2 films: 12% off on 3 values (mark 20%). This met our marks. That polarisation, against √3 times the remanent one of (111) HfO2 films with Ce, Y or Zr: 2.1 times as large on 5 values (mark 20%); the changes are 46% off; 2 of 2 go the right way. This missed our marks. A remanent value counts only the part of a film that is polar and switches."], "members": [{"member": "n = 0 (Hf32O64)", "r²SCAN+rVV10": 66.7, "r²SCAN": 67.8, "PBEsol": 66.7, "LDA": 67.1}, {"member": "n = 1 (Hf30Gd2O63)", "r²SCAN+rVV10": 66.2, "r²SCAN": 67.1, "PBEsol": 66.4, "LDA": 67.0}, {"member": "n = 2 (Hf28Gd4O62)", "r²SCAN+rVV10": 70.2, "r²SCAN": 70.5, "PBEsol": 70.4, "LDA": 72.9}], "agreement": {"margin": 0.3, "all methods": {"on_each_member's_sign": {"agree": 3, "disagree": 0}, "on_each_pair's_order": {"agree": 2, "disagree": 0, "too_close_to_tell": 1}}, "r²SCAN against r²SCAN+rVV10": {"on_each_member's_sign": {"agree": 3, "disagree": 0}, "on_each_pair's_order": {"agree": 3, "disagree": 0}, "mean_difference": 0.767, "mean_absolute_difference_as_percent_of_the_mean_size": 1.1, "mean_absolute_difference_in_changes_between_members_as_percent_of_their_mean_size": 20.0}, "PBEsol against r²SCAN+rVV10": {"on_each_member's_sign": {"agree": 3, "disagree": 0}, "on_each_pair's_order": {"agree": 2, "disagree": 0, "too_close_to_tell": 1}, "mean_difference": 0.133, "mean_absolute_difference_as_percent_of_the_mean_size": 0.2, "mean_absolute_difference_in_changes_between_members_as_percent_of_their_mean_size": 5.0}, "LDA against r²SCAN+rVV10": {"on_each_member's_sign": {"agree": 3, "disagree": 0}, "on_each_pair's_order": {"agree": 2, "disagree": 0, "too_close_to_tell": 1}, "mean_difference": 1.3, "mean_absolute_difference_as_percent_of_the_mean_size": 1.9, "mean_absolute_difference_in_changes_between_members_as_percent_of_their_mean_size": 57.5}}}]}